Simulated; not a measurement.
{"formula": "LiMnPO4", "space_group": "Pnma", "property": "relaxed structure and ground state", "method": {"name": "PBEsol", "program": "dft", "in_general": "The crystal is relaxed with density functional theory in a plane-wave PAW code, using PBEsol, a GGA functional, with spin. DFT starts from a learned potential's guess (PET-MAD or PET-OMat) where that lies near the starting structure, and from the starting structure too where the guess goes far. A few collinear magnetic orders are tried wherever a moment survives, and the relaxation keeps the starting symmetry unless such an order lowers it. All this is at 0 K, for perfectly ordered crystals, without zero-point energy, spin–orbit coupling, a Hubbard U or long-range dispersion forces."}, "structure": {"cell": {"a": 10.372, "b": 6.063, "c": 4.721}, "sites": [["Li", "4a", 0, 0, 0], ["Mn", "4c", 0.2191, 0.25, 0.4772], ["P", "4c", 0.4072, 0.25, 0.9149], ["O", "4c", 0.0453, 0.25, 0.7115], ["O", "4c", 0.4049, 0.25, 0.2395], ["O", "8d", 0.1638, 0.5466, 0.2819]], "relaxed_in": "PBEsol", "starting_structure": "a measured one from the Crystallography Open Database", "before_relaxation": {"space_group": "Pnma", "cell": {"a": 10.46, "b": 6.1, "c": 4.744}, "sites": [["Li", "4a", 0, 0, 0], ["Mn", "4c", 0.2183, 0.25, 0.4719], ["P", "4c", 0.4077, 0.25, 0.9081], ["O", "4c", 0.0439, 0.25, 0.7073], ["O", "4c", 0.4032, 0.25, 0.2336], ["O", "8d", 0.1609, 0.5492, 0.2781]]}}, "values": {"volume_Å3_per_atom": 10.6, "density_g_per_cm3": 3.51, "formation_energy_eV_per_atom": -2.125, "band_gap_eV": 2.3, "least_direct_gap_eV": 2.37, "magnetic_order": "antiferromagnetic", "net_spin_moment_μB_per_formula_unit": 0.0, "largest_atomic_spin_moment_μB": 4.06}, "measured": ["Measured at an unlisted temperature: a = 10.460 Å, b = 6.100 Å and c = 4.744 Å (Geller and Durand, Acta Crystallographica, 1960; COD 9011037). The relaxed volume is 1.9% smaller. In the measured cell, the relaxed fractional coordinates put every atom within 0.04 Å of its measured place."], "notes_on_the_results": {"notes": ["Relaxed LiMnPO₄: space group Pnma, 28 atoms in the primitive cell, 10.60 Å³ per atom, 3.51 g/cm³", "Neighbours: Li has 6 O (2 at 2.09, 2 at 2.18 and 2 at 2.19 Å) [LiO₆ octahedron, angles 72 to 108°]. Mn has 6 O at 2.10 to 2.25 Å [MnO₆ octahedron, angles 66 to 118°]. P has 4 O (1 at 1.53, 1 at 1.55 and 2 at 1.57 Å). O1 has 1 P at 1.55 Å, 2 Li at 2.09 Å and 1 Mn at 2.12 Å. O2 has 1 P at 1.53 Å, 2 Li at 2.19 Å and 1 Mn at 2.23 Å. O3 has 1 P at 1.57 Å, 2 Mn at 2.10 and 2.25 Å and 1 Li at 2.18 Å. The shortest Li–Li distance is 3.03 Å, Li–Mn 3.29 Å and Mn–Mn 3.90 Å.", "Formation energy: −2.125 eV per atom, from bcc Li (space group Im-3m), α-Mn (space group I-43m, taken as ferrimagnetic, unlike the real metal), black P (space group Cmce; measured enthalpies usually start from red P or else from white P, which lies higher) and O₂ molecules.", "Magnetism: antiferromagnetic, with no net moment. Spins are opposed in all of the Mn–Mn pairs at 3.90 Å and in none at 4.72 Å. The spins form alternating (010) layers, 3.0 Å apart. The moments within atomic spheres, whose radii are about 0.4 of each atom's shortest bond and so grow with it, are Mn ±4.06 μB.", "This is the lowest state found from 13 collinear starts. On the structure relaxed from parallel spins, rougher runs with fewer k-points give the states these energies in meV per Mn, by the share of Mn–Mn pairs that are opposed: this order (all at 3.90 Å, none at 4.72 Å and all at 5.48 Å), −42; all at 3.90 Å, none at 4.72 Å and none at 5.48 Å, −38; half at 3.90 Å, none at 4.72 Å and half at 5.48 Å, −26; half at 3.90 Å, all at 4.72 Å and half at 5.48 Å, −26; parallel, 0. With each relaxed and with the full k-points, this state lies 44 meV per Mn below parallel spins. The list leaves out further states, from −26 up.", "Band gap (PBEsol): 2.30 eV, indirect, from the zone-boundary point k = (0, 0.5, 0) to Γ. The least direct gap is 2.37 eV, at the zone-boundary point k = (0, 0.5, 0). Here k is in the reciprocal axes of the conventional cell."]}, "run_times": {"this_calculation": ["The learned potential PET-OMat, first guess at the structure, which DFT may not use (28 atoms): 9 s on 4 vCPUs (AMD EPYC).", "PBEsol single point, 10 runs (28 atoms, spin-polarised): from 10 s to 15 s (both of those: 24 k-points, light settings) on 4 vCPUs (AMD EPYC), summing to 2.0 min.", "PBEsol single point, 10 runs (spin-polarised): from 5 s (56 atoms, 12 k-points, light settings) to 32 s (28 atoms, 126 k-points) on 16 vCPUs, summing to 1.9 min.", "PBEsol relaxation, 2 runs (28 atoms, 36 k-points, spin-polarised, 7 steps): 10 to 14 s each on 16 vCPUs.", "PBEsol single point with band energies, 3 runs (28 atoms, 126 k-points, spin-polarised): from 14 s (bands at 7 k-points) to 56 s (bands at 73 k-points) on 16 vCPUs, summing to 87 s.", "Together these used 68 vCPU-minutes."]}}